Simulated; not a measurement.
{"formula": "AgAuSe4", "space_group": "P2/c", "property": "spin–orbit splittings at the band edges", "method": {"name": "r²SCAN with spin–orbit coupling", "program": "dft", "known_error": "In our tests on 11 semiconductors with no atom heavier than tellurium, r²SCAN's split-off energies were typically 5% under the measured ones (in Carrier and Wei, arXiv:cond-mat/0403409), while its gaps are usually too narrow, and its spin splittings have had only one test against measurement (Sakano et al., arXiv:1205.3005)."}, "notes": ["The bands, and so the gap, were made self-consistent with spin–orbit coupling, with no atom moved.", "The crystal has an inversion, which with time reversal keeps every level twofold, so no band's spins are split.", "Coordinates of k are in the reciprocal axes of the conventional cell.", "The remaining notes are on the crystal's structure and ground state.", "r²SCAN puts Cu's and Ag's filled d levels too high, so such a compound's gap is typically 0.6 to 1.1 eV too narrow, and can close."], "values": {"r²SCAN_gap_without_the_coupling_eV": 0.2, "r²SCAN_gap_with_the_coupling_eV": 0.22, "valence_top_at": "near k = (0.06, 0.5, 0.4)", "conduction_bottom_at": "zone-boundary point k = (0, 0.5, 0)", "valence_spin_splitting_meV": 0, "valence_spin_splitting_coefficient_α_eV_Å": 0, "conduction_spin_splitting_meV": 0, "conduction_spin_splitting_coefficient_α_eV_Å": 0}, "structure": {"cell": {"a": 8.391, "b": 4.38, "c": 9.257, "beta": 122.29}, "sites": [["Ag", "2e", 0, 0.0057, 0.25], ["Au", "2b", 0.5, 0.5, 0], ["Se", "4g", 0.2126, 0.4435, 0.2058], ["Se", "4g", 0.3013, 0.1362, 0.0477]], "relaxed_in": "r²SCAN", "starting_structure": "a calculated one from the Open Quantum Materials Database"}, "ground_state": {"method": "r²SCAN", "program": "dft", "energy_above_hull_meV_per_atom": 5, "magnetic_order": "none"}, "notes_on_the_results": {"notes": ["Without the coupling, neither edge is a threefold level that lies clear of the other bands, so no split-off energy is given.", "The remaining notes are on the crystal's structure and ground state.", "The crystal lies 5 meV per atom above another structure of this formula, one built by analogy with a form of CuAuSe₄, in space group P2_1/m."]}, "run_times": {"this_property": ["r²SCAN+SOC single point with band energies (12 atoms, 54 k-points, with a search for the band edges over many further k-points): 25 s on 16 vCPUs (AMD EPYC)."]}}